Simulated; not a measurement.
{"formula": "La4FeBi2", "space_group": "I4/mmm", "property": "magnetic ground state among collinear orders", "method": {"name": "r²SCAN+rVV10", "program": "dft", "known_error": "On metals of V to Ni other than oxides and halides in our tests, it told rightly whether a magnet has a net moment or is an antiferromagnet in 82 of 96, made strong magnets' net moments 14% too large on average, and gave moments to 13 of 22 that have no magnetic order. Its competing phases and elements may have used any of our builds. Put on one zero, their energies agreed within 0.13 meV per atom in nine of ten, but about one magnetic run in fifty ended in another state."}, "notes": ["The moments are spins alone, and a site's is that within a sphere whose radius is about 0.4 of its atom's shortest bond.", "The values with spin–orbit coupling rest on a further run, with no atom moved and the spins started along c. All the others leave it out.", "The polarisation is averaged over about 0.1 eV.", "r²SCAN puts the magnetic metals Cr, Fe and Co too low in energy beside many of their compounds, so one that has been made can seem unstable, most of all where that element is among its competing phases."], "caution": "Some of these results are doubtful; see the notes after them.", "structure": {"cell": {"a": 4.96, "c": 17.814}, "sites": [["La", "4c", 0, 0.5, 0], ["La", "4e", 0, 0, 0.1676], ["Fe", "2a", 0, 0, 0], ["Bi", "4e", 0, 0, 0.3562]], "relaxed_in": "r²SCAN+rVV10", "starting_structure": "a calculated one from the Alexandria database"}, "values": {"magnetic_order": "ferromagnetic", "kind_of_order_is_decided_in_this_method": false, "net_moment_μB_per_formula_unit": 0.21, "magnetisation_T": 0.011, "site_moments_μB": {"Fe": -0.05}, "spin_polarisation_at_fermi_level_percent": 0, "with_spin_orbit": {"net_spin_moment_μB_per_formula_unit": 0.14}, "without_it_on_the_same_k_points": {"net_spin_moment_μB_per_formula_unit": 0.18}}, "ground_state": {"method": "r²SCAN+rVV10", "program": "dft", "energy_above_hull_meV_per_atom": 116}, "notes_on_the_results": {"notes": ["The magnetic order is undecided, since the lowest states are too close to rank with confidence. The values are for one of them. DFT often gives a metal weak moments that the real one lacks, so this one's may not be real.", "This is the lowest state found from six collinear starts. With the two compared states relaxed and with the full k-points, the best other state, which has no moments, lies 1.6 meV per Fe higher. Most of the moment lies outside the spheres of the atoms that count as magnetic, so these energies aren't couplings between those atoms' spins."]}}